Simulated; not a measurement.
{"formula": "RuIr", "space_group": "Pmma", "property": "optical response and colour of a metal", "method": {"name": "r²SCAN", "program": "dft", "known_error": "In our tests on 21 metals, its reflectance near 633 nm missed the measured one by 4 percentage points in the median, but by 19 to 28 in copper, TiN and AuAl₂, and in an earlier test by 38 in VN."}, "notes": ["The spectrum is that of independent particles, without local fields or spin–orbit coupling. The free electrons' damping isn't calculated, but taken as 0.1 eV. The transitions between bands are smeared by 0.1 eV, and their lifetimes, which would smooth peaks and dips, are left out.", "A reflectance is a flat surface's at normal incidence, and the colour is that of its mirror reflection in daylight. They and ε are means over polarisations. The film is free-standing and has that mean ε, and the sunlight is AM1.5G. The sphere is far smaller than the wavelength, and a value for a range is a mean over photon energy. The dip is the lowest clear local minimum from 390 to 750 nm, and its place is only rough.", "The lowest plasmon is taken as the first energy at which ε₁ rises through zero with an ε₂ under 2, or under 5 if that zero is sharp."], "values": {"unscreened_plasma_energy_of_free_electrons_eV": 8.36, "least_unscreened_plasma_energy_over_polarisations_eV": 8.05, "polarisation_of_plasmon_and_onset": "none, as they are those of the mean ε", "lowest_plasmon_eV": null, "interband_onset_eV": null, "reflectance_percent": {"450 nm": 72, "550 nm": 68, "633 nm": 63, "650 nm": 63}, "permittivity_at_633_nm": {"ε1": 3.4, "ε2": 38}, "dip_in_reflectance": {"wavelength_nm": 650, "reflectance_percent": 63}, "interband_ε2": {"0.5 eV": 64, "0.75 eV": 45, "1 eV": 37, "1.25 eV": 42, "1.5 eV": 38, "2 eV": 38, "3 eV": 30, "5 eV": 8.5}, "colour_CIELAB": {"L*": 86, "a*": -3, "b*": -4, "C*": 5}, "sunlight_absorbed_by_an_opaque_piece_percent": 28, "daylight_through_a_10_nm_film_percent": 8, "width_of_hyperbolic_range_eV": 0.0, "absorption_of_a_small_sphere_in_water_um2_per_um3": {"400 to 700 nm": 6.1, "700 to 1350 nm": 3.2}, "mean_interband_ε2_from_800_to_2500_nm": 43}, "structure": {"cell": {"a": 4.317, "b": 2.718, "c": 4.718}, "sites": [["Ru", "2e", 0.25, 0, 0.1654], ["Ir", "2f", 0.25, 0.5, 0.6676]], "relaxed_in": "r²SCAN", "starting_structure": "a calculated one from the Alexandria database"}, "ground_state": {"method": "r²SCAN", "program": "dft", "energy_above_hull_meV_per_atom": 0, "magnetic_order": "none"}, "notes_on_the_results": {"notes": ["The free electrons' plasma energy is 8.36 eV (8.6 along a, 8.4 along b and 8.0 along c). The mean ε₁ first rises through zero at 1.85 eV, but with an ε₂ of 37 that is too damped to count as a plasmon. The mean ε has no plasmon up to 24 eV.", "Up to 8 eV, the mean ε₂ of the transitions between bands has a local peak of 52 at 2.4 eV. It is already over 1 at 0.3 eV, the lowest energy that is looked at, so no onset is given.", "At 633 nm, by axis, ε is −13 + 42i along a, 11 + 37i along b and 12 + 35i along c. Depending on the polarisation, it reflects 70% along a, 60% along b and 59% along c, a contrast of 12 points by the unrounded values.", "The absorption of a small sphere of it in water has no strong, clear peak between 0.5 and 5 eV, but rises to 36 μm² per μm³ by 5 eV. The sphere's plasmon needs ε₁ near −3.5 and a small ε₂.", "From 1.62 eV to 2.39 eV, ε₁ is negative for one polarisation and positive for another. But to count as hyperbolic it has to be larger in size than ε₂ in both, and no such range is 0.05 eV wide. Within that stretch it comes nearest at 1.94 eV, where ε is −13 + 42i along a, 11 + 37i along b and 11 + 35i along c."]}, "run_times": {"this_property": ["r²SCAN single point with independent-particle optics (4 atoms, 1,078 k-points, 38 empty bands): 14 min on 4 vCPUs (AMD EPYC)."]}}